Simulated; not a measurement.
{"formula": "Ba2SrO3", "space_group": "Immm", "property": "point defect", "of": {"defect": "O vacancy", "site": ["O", "4j", 0.5, 0, 0.154]}, "method": {"name": "DD-RSH-CAM supercell at one k-point, with the atoms held where r²SCAN left them after a search in PBEsol, and corrected for its size", "program": "VASP 6.6.1, with our DFT code for the band gap and the permittivities, and pydefect 0.10.1 for the correction", "known_error": "Seven anion vacancies' levels were 0.2 eV from measured ones on average."}, "notes": ["In our tests on nine oxides of Zn, Cd or main-group metals, DD-RSH-CAM's gap was always wider than the measured one, by 0.7 eV on average. So this gap may be too wide, and levels may lie nearer one edge or both than is given.", "The remaining notes are on the crystal's structure and ground state.", "The gap in r²SCAN is typically 20 to 30% too narrow, by our tests."], "caution": "Some of these results are doubtful; see the notes after them.", "structure": {"cell": {"a": 3.813, "b": 5.417, "c": 11.556}, "sites": [["Ba", "4i", 0, 0, 0.3346], ["Sr", "2a", 0, 0, 0], ["O", "2d", 0.5, 0, 0.5], ["O", "4j", 0.5, 0, 0.154]], "relaxed_in": "r²SCAN", "starting_structure": "a calculated one from the Alexandria database"}, "values": {"host_band_gap_eV": 4.89, "stable_charges": [2, 1, 0], "further_charges_may_be_stable": true, "transition_levels": [{"charges": "+2/+1", "above_valence_band_eV": 2.96, "below_conduction_band_eV": 1.93}, {"charges": "+1/0", "above_valence_band_eV": null, "below_conduction_band_eV": null}]}, "ground_state": {"method": "r²SCAN", "program": "our DFT code", "energy_above_hull_meV_per_atom": 21, "magnetic_order": "none"}, "notes_on_the_results": {"notes": ["Charges from +2 to 0 were calculated, in a supercell of 54 atoms whose images lie 11.4 Å apart. There, at one mean-value k-point, away from Γ, VASP relaxed six defect structures with PBEsol, and then, with r²SCAN, the best at each charge that the defect held. A relaxation stops, often at its first step in the second functional, once it is predicted to gain under 4 meV more in the first or 8 meV in the second, and that gain is counted. One that runs out of steps may have up to 50 meV left. The size correction (after Kumagai and Oba) uses a static permittivity of 35 to 44 by axis. Of two sites it is on the one that is lowest at a charge of +2, by 0.09 eV in PBEsol. Its other charges were started only there, and on another site its levels may differ.", "VASP then ran DD-RSH-CAM on three of the defect's structures and on the perfect cell, with the atoms held. Those are the states that were stable in r²SCAN or might become so, and the hybrid hasn't tested any other charge. The valence-band top is the perfect cell's highest level, moved by r²SCAN's step from its k-point to the true top, and the gap of 4.9 eV is DD-RSH-CAM's by our DFT code. DD-RSH-CAM's share of exact exchange falls from 100% at short range to 26% at long range, which is the inverse of the crystal's electronic permittivity, and is half way between at 0.4 Å.", "A carrier that is widely spread in r²SCAN isn't shown to be localised in the hybrid. In so small a cell its exchange with itself and the size correction then make its level too deep, so that isn't settled.", "As the Fermi level rises through the gap, the defect's charge goes from +2 to +1, then 0. (+2/+1) lies 2.96 eV above the valence-band top and 1.93 eV below the conduction-band bottom. (+1/0) isn't settled, and came out 4.47 eV above the valence-band top and 0.43 eV below the conduction-band bottom. No negative state was found to be stable in the gap.", "Counting from the valence-band top, the study from r²SCAN's energies, in HSE06's gap of 3.5 eV, has (+2/+1) at 2.21 eV; (+1/0) not settled. That puts (+2/+1) 1.34 eV below HSE06's conduction-band bottom.", "At a charge of +2, its 2 nearest Sr (at first 2.61 Å away) move about 0.25 Å outwards, and its 4 nearest Ba (at first 2.71 to 2.83 Å away) move about 0.1 Å outwards. At a charge of +1, with one unpaired electron and 71% of the atoms' spin on four Ba and two Sr, its 2 nearest Sr (at first 2.61 Å away) move about 0.15 Å outwards, and its 4 nearest Ba (at first 2.71 to 2.83 Å away) move about 0.1 Å outwards. At a charge of 0, its 2 nearest Sr (at first 2.61 Å away) move about 0.1 Å outwards, and its 4 nearest Ba (at first 2.71 to 2.83 Å away) move about 0.05 Å outwards.", "No run was made at a negative charge, since the search stops where PBEsol shows no level of the defect's own for more electrons, so such a state isn't ruled out.", "Another form of this crystal is 2 meV per atom lower, so this one may be unstable to a distortion that this supercell can't hold."]}, "run_times": {"this_property": ["Our DFT code, r²SCAN DFPT permittivity and Born charges with their ground state (6 atoms, 128 k-points, further k-points of its own for the field's response): 19 s on 4 vCPUs (AMD EPYC).", "Our DFT code, RPA@r²SCAN dielectric matrix at one q-point with its ground state (6 atoms, 9 k-points, 1,071 empty bands, 150 eV screening cutoff): 14 s on 16 vCPUs (AMD EPYC).", "Our DFT code, DD-RSH-CAM single point (6 atoms, 72 k-points): 23 s on 16 vCPUs (AMD EPYC).", "Our DFT code, r²SCAN single point (6 atoms, 72 k-points): 7 s on 4 vCPUs (AMD EPYC).", "Our DFT code, HSE06 single point (6 atoms, 72 k-points): 13 s on 16 vCPUs (AMD EPYC).", "Our DFT code, r²SCAN single point with band energies (6 atoms, 144 k-points, bands at 4 k-points): 7 s on 4 vCPUs (AMD EPYC).", "Our DFT code, r²SCAN DFPT Γ-point phonons, permittivity and Born charges with their ground state (6 atoms, 128 k-points, further k-points of its own for the field's response): 13 s on 16 vCPUs (AMD EPYC).", "pydefect, finite-size charge corrections, 8 runs: 2 s each on 4 vCPUs, summing to 16 s.", "Its runs, timed or not, include those on the perfect crystal, and the semilocal search for the defect's structures."]}}